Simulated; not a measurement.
{"formula": "C3H2KN5O5", "space_group": "P2_1/c", "property": "effective masses", "method": {"name": "r²SCAN+rVV10 without spin–orbit coupling or phonons, as the bare bands' conductivity masses, averaged over each edge's carriers at 300 K", "program": "The DFT code and BoltzTraP2 26.3.1"}, "notes": ["The layers lie in the bc plane.", "A carrier's mass is the harmonic mean over directions.", "The distance to the next band is the least at one k-point, among the states within 0.1 eV of the edge.", "A density-of-states mass gives the effective density of states at 300 K, and can lie under the conductivity mass where a band isn't parabolic.", "Values are capped at 50 mₑ. A heavier mass is only rough, and the interpolation's noise can make it far too light.", "The remaining notes are on the crystal's structure and ground state.", "The gap in r²SCAN+rVV10 is typically 20 to 30% too narrow, by our tests."], "caution": "Some of these results are doubtful; see the notes after them.", "structure": {"cell": {"a": 10.255, "b": 7.328, "c": 9.668, "beta": 102.33}, "sites": [["K", "4e", 0.0964, 0.0997, 0.1911], ["C", "4e", 0.2203, 0.5305, 0.1083], ["C", "4e", 0.246, 0.5354, 0.2612], ["C", "4e", 0.3485, 0.6031, 0.4702], ["O", "4e", 0.0508, 0.7289, 0.098], ["O", "4e", 0.0936, 0.6374, 0.8991], ["O", "4e", 0.3081, 0.0617, 0.4177], ["O", "4e", 0.3518, 0.636, 0.3334], ["O", "4e", 0.4041, 0.1414, 0.6307], ["N", "4e", 0.1187, 0.6352, 0.0306], ["N", "4e", 0.1846, 0.0483, 0.8456], ["N", "4e", 0.2496, 0.0054, 0.9833], ["N", "4e", 0.3127, 0.0606, 0.5466], ["N", "4e", 0.4398, 0.6835, 0.57], ["H", "4e", 0.4519, 0.6432, 0.6718], ["H", "4e", 0.5143, 0.7551, 0.5409]], "relaxed_in": "r²SCAN+rVV10", "starting_structure": "a measured one from the Crystallography Open Database"}, "values": {"electron_mass_mₑ": 41, "electron_masses_by_direction_mₑ": {"at 3° from the normal to the bc plane": 19, "along b": "over 50", "at 3° from c": "over 50"}, "electron_mass_within_layers_mₑ": "over 50", "electron_density_of_states_mass_mₑ": 17, "effective_density_of_conduction_states_at_300_K_per_cm3": 1.8e+21, "conduction_bottom_at": "Γ", "distance_to_the_next_conduction_band_eV": 0.0, "hole_mass_mₑ": 18, "hole_masses_by_direction_mₑ": {"at 11° from [101]": 8.9, "along b": 34, "at 7° from [10−1]": 36}, "hole_mass_within_layers_mₑ": 20, "hole_density_of_states_mass_mₑ": 13, "effective_density_of_valence_states_at_300_K_per_cm3": 1.2e+21, "valence_top_at": "Γ", "distance_to_the_next_valence_band_eV": 0.0}, "ground_state": {"method": "r²SCAN+rVV10", "program": "dft", "energy_above_hull_meV_per_atom": 577, "magnetic_order": "none"}, "notes_on_the_results": {"notes": ["Electrons, whose edge lies at Γ: 18.6 mₑ at 3° from the normal to the bc plane, 68 along b and 190 at 3° from c, with a harmonic mean of 40.8. Within the layers the mass runs from 68 mₑ along b to 190 along c, with a harmonic mean of 100. Their density-of-states mass, with all bands and valleys, is 17.1 mₑ. At the edge's own wavevector, the next band lies 0.04 eV higher. Among the states within 0.1 eV of the edge, that vertical distance falls to zero.", "A check of the slopes at some points suggests that the interpolation makes the electrons about 8% too heavy."], "on_the_method": {"known_error": "We have no test on bands as narrow as its electrons' and holes', whose masses depend strongly on the functional, and whose real carriers often hop as small polarons."}}, "run_times": {"this_property": ["r²SCAN+rVV10 single point with band energies, 4 runs (64 atoms, 18 k-points): from 23 s (bands at 28 k-points) to 2.0 min (bands at 320 k-points) on 16 vCPUs (AMD EPYC), summing to 5.2 min.", "BoltzTraP2, band interpolation and Boltzmann transport (64 atoms, 8 bands, 142 irreducible k-points): 3 s on 4 vCPUs (AMD EPYC).", "Together these used 83 vCPU-minutes."]}}